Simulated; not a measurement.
{"series": "Core levels after a step on hydroxylated monoclinic HfO₂(-111), with 2.3 terminal OH and 2.3 bridging OH per nm²: Hf(OMe)₄ monomer loses one OMe after another, the first as it arrives from the gas", "what_changes": "the number of ligands already lost", "about": "These values are gathered from the members' own records, and the series may have further members that aren't given here. A pair of members is compared in the methods that have both. The methods disagree on it if two put it in opposite orders, each by more than any stated margin, and it's otherwise too close to tell if one is within that margin. Signs are counted likewise. A percentage is null where the mean size is within the margin. Agreement between methods doesn't show that they're right.", "quantities": [{"quantity": "Hf 4f7/2 binding energy from the clean face's vacuum level, in eV", "methods_and_checks": ["Plane-wave PAW DFT in VASP 6.6.1, as the difference of total energies with and without a core hole, corrected on a surface for the hole's periodic images. Each functional takes the same structure, which r²SCAN+rVV10 in our DFT code relaxed, mostly from a learned potential's proposal. Each element's binding energies are tied to one measured line, so the functionals' agreement on their size shows little, and it's their changes between members that test them. The runs have a frozen core, and on our test molecules r²SCAN's 2p shifts of Al, Si, P and S were on average 6 to 7% larger than all-electron PySCF's, by up to 0.6 eV, and some metals' were off by as large a share or more. A small shift whose initial- and final-state parts nearly cancel can be off by a larger one. A member with unlike atoms of an element gives the sort that its note names. Unless the quantity names an element, that atom can be of another element from one member to the next, as the one that binds comes first. Outside metals each face has its own zero, its vacuum level, so a change of binding energy between faces includes that of their potentials, and spectra wouldn't show it as it stands. Members can differ in their site and coverage, and their own records have the known errors."], "members": [{"member": "0", "note": "4f7/2 of Hf in C3H9HfO3, bonded to 3 O, and to 2 O of the surface; its sort is unchecked against measurements", "r²SCAN": 21.32, "HSE06": 21.32, "PBEsol": 20.98}, {"member": "1", "note": "4f7/2 of Hf in C2H6HfO2, bonded to 2 O, and to 3 O of the surface; its sort is unchecked against measurements", "r²SCAN": 21.09, "HSE06": 21.09, "PBEsol": 20.75}], "agreement": {"margin": 0.1, "all methods": {"on_each_member's_sign": {"agree": 2, "disagree": 0}, "on_each_pair's_order": {"agree": 1, "disagree": 0}}, "HSE06 against r²SCAN": {"on_each_member's_sign": {"agree": 2, "disagree": 0}, "on_each_pair's_order": {"agree": 1, "disagree": 0}, "mean_difference": 0.0, "mean_absolute_difference_as_percent_of_the_mean_size": 0.0, "mean_absolute_difference_in_changes_between_members_as_percent_of_their_mean_size": 0.0}, "PBEsol against r²SCAN": {"on_each_member's_sign": {"agree": 2, "disagree": 0}, "on_each_pair's_order": {"agree": 1, "disagree": 0}, "mean_difference": -0.34, "mean_absolute_difference_as_percent_of_the_mean_size": 1.6, "mean_absolute_difference_in_changes_between_members_as_percent_of_their_mean_size": 0.0}}}, {"quantity": "O 1s binding energy from the clean face's vacuum level, in eV", "methods_and_checks": ["Plane-wave PAW DFT in VASP 6.6.1, as the difference of total energies with and without a core hole, corrected on a surface for the hole's periodic images. Each functional takes the same structure, which r²SCAN+rVV10 in our DFT code relaxed, mostly from a learned potential's proposal. Each element's binding energies are tied to one measured line, so the functionals' agreement on their size shows little, and it's their changes between members that test them. The runs have a frozen core, and on our test molecules r²SCAN's 2p shifts of Al, Si, P and S were on average 6 to 7% larger than all-electron PySCF's, by up to 0.6 eV, and some metals' were off by as large a share or more. A small shift whose initial- and final-state parts nearly cancel can be off by a larger one. A member with unlike atoms of an element gives the sort that its note names. Unless the quantity names an element, that atom can be of another element from one member to the next, as the one that binds comes first. Outside metals each face has its own zero, its vacuum level, so a change of binding energy between faces includes that of their potentials, and spectra wouldn't show it as it stands. Members can differ in their site and coverage, and their own records have the known errors."], "members": [{"member": "0", "note": "1s of O in C3H9HfO3, bonded to C and Hf, and to Hf of the surface; its sort is unchecked against measurements", "r²SCAN": 536.93, "HSE06": 536.94, "PBEsol": 537.01}, {"member": "1", "note": "1s of O in C2H6HfO2, bonded to C and Hf, and to Hf of the surface; its sort is unchecked against measurements", "r²SCAN": 536.42, "HSE06": 536.43, "PBEsol": 536.53}], "agreement": {"margin": 0.1, "all methods": {"on_each_member's_sign": {"agree": 2, "disagree": 0}, "on_each_pair's_order": {"agree": 1, "disagree": 0}}, "HSE06 against r²SCAN": {"on_each_member's_sign": {"agree": 2, "disagree": 0}, "on_each_pair's_order": {"agree": 1, "disagree": 0}, "mean_difference": 0.01, "mean_absolute_difference_as_percent_of_the_mean_size": 0.0, "mean_absolute_difference_in_changes_between_members_as_percent_of_their_mean_size": 0.0}, "PBEsol against r²SCAN": {"on_each_member's_sign": {"agree": 2, "disagree": 0}, "on_each_pair's_order": {"agree": 1, "disagree": 0}, "mean_difference": 0.095, "mean_absolute_difference_as_percent_of_the_mean_size": 0.0, "mean_absolute_difference_in_changes_between_members_as_percent_of_their_mean_size": 5.9}}}, {"quantity": "C 1s binding energy from the clean face's vacuum level, in eV", "methods_and_checks": ["Plane-wave PAW DFT in VASP 6.6.1, as the difference of total energies with and without a core hole, corrected on a surface for the hole's periodic images. Each functional takes the same structure, which r²SCAN+rVV10 in our DFT code relaxed, mostly from a learned potential's proposal. Each element's binding energies are tied to one measured line, so the functionals' agreement on their size shows little, and it's their changes between members that test them. The runs have a frozen core, and on our test molecules r²SCAN's 2p shifts of Al, Si, P and S were on average 6 to 7% larger than all-electron PySCF's, by up to 0.6 eV, and some metals' were off by as large a share or more. A small shift whose initial- and final-state parts nearly cancel can be off by a larger one. A member with unlike atoms of an element gives the sort that its note names. Unless the quantity names an element, that atom can be of another element from one member to the next, as the one that binds comes first. Outside metals each face has its own zero, its vacuum level, so a change of binding energy between faces includes that of their potentials, and spectra wouldn't show it as it stands. Members can differ in their site and coverage, and their own records have the known errors."], "members": [{"member": "0", "note": "1s of C in C3H9HfO3, bonded to 3 H and O; its sort is unchecked against measurements", "r²SCAN": 291.98, "HSE06": 292.02, "PBEsol": 291.91}, {"member": "1", "note": "1s of C in C2H6HfO2, bonded to 3 H and O; the mean of 1 at 290.89 and 1 at 291.82 in r²SCAN; its sort is unchecked against measurements", "r²SCAN": 291.35, "HSE06": 291.38, "PBEsol": 291.27}], "agreement": {"margin": 0.1, "all methods": {"on_each_member's_sign": {"agree": 2, "disagree": 0}, "on_each_pair's_order": {"agree": 1, "disagree": 0}}, "HSE06 against r²SCAN": {"on_each_member's_sign": {"agree": 2, "disagree": 0}, "on_each_pair's_order": {"agree": 1, "disagree": 0}, "mean_difference": 0.035, "mean_absolute_difference_as_percent_of_the_mean_size": 0.0, "mean_absolute_difference_in_changes_between_members_as_percent_of_their_mean_size": 1.6}, "PBEsol against r²SCAN": {"on_each_member's_sign": {"agree": 2, "disagree": 0}, "on_each_pair's_order": {"agree": 1, "disagree": 0}, "mean_difference": -0.075, "mean_absolute_difference_as_percent_of_the_mean_size": 0.0, "mean_absolute_difference_in_changes_between_members_as_percent_of_their_mean_size": 1.6}}}, {"quantity": "shift from the substrate's own line, of a surface atom that the species has changed, in eV", "methods_and_checks": ["Plane-wave PAW DFT in VASP 6.6.1, as the difference of total energies with and without a core hole, corrected on a surface for the hole's periodic images. Each functional takes the same structure, which r²SCAN+rVV10 in our DFT code relaxed, mostly from a learned potential's proposal. Each element's binding energies are tied to one measured line, so the functionals' agreement on their size shows little, and it's their changes between members that test them. The runs have a frozen core, and on our test molecules r²SCAN's 2p shifts of Al, Si, P and S were on average 6 to 7% larger than all-electron PySCF's, by up to 0.6 eV, and some metals' were off by as large a share or more. A small shift whose initial- and final-state parts nearly cancel can be off by a larger one. A member with unlike atoms of an element gives the sort that its note names. Unless the quantity names an element, that atom can be of another element from one member to the next, as the one that binds comes first. Outside metals each face has its own zero, its vacuum level, so a change of binding energy between faces includes that of their potentials, and spectra wouldn't show it as it stands. Members can differ in their site and coverage, and their own records have the known errors."], "members": [{"member": "0", "note": "4f7/2 of surface Hf bonded to 6 O, and to O of the species; its sort is unchecked against measurements", "r²SCAN": 0.17, "HSE06": 0.18, "PBEsol": 0.15}, {"member": "1", "note": "4f7/2 of surface Hf bonded to 6 O, and to O of the species; its sort is unchecked against measurements", "r²SCAN": 0.07, "HSE06": 0.1, "PBEsol": 0.05}], "agreement": {"margin": 0.1, "all methods": {"on_each_member's_sign": {"agree": 1, "disagree": 0, "too_close_to_tell": 1}, "on_each_pair's_order": {"agree": 0, "disagree": 0, "too_close_to_tell": 1}}, "HSE06 against r²SCAN": {"on_each_member's_sign": {"agree": 1, "disagree": 0, "too_close_to_tell": 1}, "on_each_pair's_order": {"agree": 0, "disagree": 0, "too_close_to_tell": 1}, "mean_difference": 0.02, "mean_absolute_difference_as_percent_of_the_mean_size": 16.7, "mean_absolute_difference_in_changes_between_members_as_percent_of_their_mean_size": null}, "PBEsol against r²SCAN": {"on_each_member's_sign": {"agree": 1, "disagree": 0, "too_close_to_tell": 1}, "on_each_pair's_order": {"agree": 0, "disagree": 0, "too_close_to_tell": 1}, "mean_difference": -0.02, "mean_absolute_difference_as_percent_of_the_mean_size": 16.7, "mean_absolute_difference_in_changes_between_members_as_percent_of_their_mean_size": null}}}]}